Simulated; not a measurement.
{"formula": "GeTe", "space_group": "R3m", "property": "relaxed structure and formation energy", "method": {"name": "r²SCAN+rVV10", "program": "dft", "known_error": "On compounds with a large volume per atom in our tests, it missed measured formation enthalpies by 0.06 eV per atom and volumes by 1.7% on average. Its competing phases and elements may have used one too. Put on one zero, their energies agreed within 0.13 meV per atom in nine of ten, but about one magnetic run in fifty ended in another state."}, "notes": ["A learned potential took the relaxation's first steps, and DFT finished it. No distortion of lower symmetry was looked for, except any that an order of spins or orbitals brings, so the crystal may be unstable against one.", "The values with spin–orbit coupling rest on a further run, with no atom moved. All the others leave it out.", "The hull is built from a list of measured and predicted phases of these elements, in the same method. Most of those were relaxed by a learned potential and then loosely by DFT, which in a few left the potential's cell as it was.", "The formation energy is relative to diamond Ge and trigonal Te.", "A real form can lie above another if it is made at high pressure or temperature. DFT can also misrank two forms, as r²SCAN puts rutile above anatase, and hcp Co above bcc.", "Without spin–orbit coupling, a narrow gap in r²SCAN+rVV10 of a compound of Sb, Te, Hg or Tl can be too wide as well as too narrow."], "caution": "Some of these results are doubtful; see the notes after them.", "structure": {"cell": {"a": 4.172, "c": 10.81}, "sites": [["Ge", "3a", 0, 0, 0], ["Te", "3a", 0, 0, 0.4677]], "relaxed_in": "r²SCAN+rVV10", "before_relaxation": {"source": "a calculated one from the Materials Project", "space_group": "R3m", "cell": {"a": 4.189, "c": 11.037}, "sites": [["Ge", "3a", 0, 0, 0], ["Te", "3a", 0, 0, 0.4634]]}}, "values": {"formation_energy_eV_per_atom": -0.045, "energy_above_hull_meV_per_atom": 24, "cohesive_energy_eV_per_atom": 3.33, "band_gap_eV": 0.51, "gap_is_direct": false, "least_direct_gap_eV": 0.73, "density_g_per_cm3": 6.12, "volume_Å3_per_atom": 27.16, "magnetic_order": "none", "formation_energy_with_spin_orbit_eV_per_atom": -0.038, "band_gap_with_spin_orbit_eV": 0.43, "least_direct_gap_with_spin_orbit_eV": 0.7, "dimensions_of_bonding": 3, "is_polar": true, "nearest_neighbours_Å": {"Ge–Te": 2.81}, "neighbours": {"Ge": "6 Te (3 at 2.81 and 3 at 3.23 Å)", "Te": "6 Ge (3 at 2.81 and 3 at 3.23 Å)"}, "lowest_mixture_of_other_formulas": [{"formula": "Ge2Te3", "space_group": "P-31m", "share_of_atoms": 0.833, "formation_energy_eV_per_atom": -0.035, "structure_is_from": "Alexandria"}, {"formula": "Ge", "share_of_atoms": 0.167}], "energy_above_that_mixture_meV_per_atom": -15}, "measured": ["The measured enthalpy of formation is −0.257 eV per atom, at 298 K, taken here to be of the form with space group R3m (quoted by Alakbarova et al., Physics and Chemistry of Solid State, 2022).", "The measured band gap is 0.6 eV, at an unstated temperature, taken here to be of the form with space group R3m (quoted by Nakamura et al., Scientific Reports, 2020).", "The measured bulk modulus is 38.7 GPa, at room temperature, from the speeds of sound, on a polycrystal (Parashchuk et al., Chemical Engineering Journal, 2024).", "The measured isotropic shear modulus is 23.4 ± 1.6 GPa, by ultrasonic pulse-echo, on a hot-pressed polycrystal (Guttmann et al., Materials, 2022).", "The measured isotropic Young's modulus is 58.5 GPa, at room temperature, from the speeds of sound, on a polycrystal (Parashchuk et al., Chemical Engineering Journal, 2024).", "The measured isotropic Poisson's ratio is 0.27, at room temperature, by resonant ultrasound spectroscopy, on a polycrystal (Levental, thesis, 2021).", "The measured hardness is 1.38 GPa, a Vickers hardness, by microindentation, on a polycrystal (Chen et al., Journal of Materials Chemistry A, 2024).", "The measured longitudinal speed of sound is 3.3 km/s, at room temperature, by resonant ultrasound spectroscopy, on a polycrystal (Levental, thesis, 2021).", "The measured transverse speed of sound is 1.8 km/s, at room temperature, by resonant ultrasound spectroscopy, on a polycrystal (Levental, thesis, 2021).", "The measured highest Raman-active phonon that isn't an LO mode is about 127 cm⁻¹, by Raman scattering (quoted by Hase et al., arXiv:1011.3624, 2010).", "Another published value of the highest Raman-active phonon that isn't an LO mode is 122 cm⁻¹, at 300 K, by Raman scattering, on a film (Andrikopoulos et al., arXiv:cond-mat/0602167, 2006).", "The measured electronic permittivity is about 32, without the free carriers' part, by infrared ellipsometry, on a polycrystalline film (Yang et al., Scientific Reports, 2019).", "The measured hole mobility is 150 cm²/(V s), annealed to reduce its Ge vacancies, at 300 K (Zhang et al., Advanced Functional Materials, 2024).", "A measured enthalpy of formation is usually for about 298 K, and from the elements in their standard states. It includes zero-point motion and the heat that the compound and its elements take up from 0 K, which a calculated formation energy leaves out.", "A measured gap includes the effects of vibrations and of spin–orbit coupling, which usually narrow it, and an optical one is lower again by the exciton's binding. Where the gap is indirect, a value that isn't said to be direct or indirect may be the lowest direct gap.", "Measured: cohesive energy 589 kJ/mol (heats of formation).", "Measured: cohesive energy 589 kJ/mol, or 3.05 eV per atom (heats of formation).", "Measured: density 6.19 g/cm³ (rhombohedral).", "Measured: density 6.2 g/cm³.", "Measured: density 6.14 g/cm³.", "Measured: formation enthalpy -33.5 kJ/mol.", "Measured: formation enthalpy -7.8 kcal/mol (298 K).", "Measured: formation enthalpy -32.64 kJ/mol (298 K).", "Measured: optical gap 0.5 eV.", "Measured: optical gap 0.8 eV (crystalline, approximate absorption edge, probably Burstein-shifted above the true gap).", "Measured on GeTe (Fm-3m): volume 27.16 Å³/atom (diffraction).", "Measured on GeTe (Fm-3m): volume 26.81 Å³/atom (diffraction).", "Measured on GeTe (Fm-3m): volume 27.27 Å³/atom (diffraction)."], "notes_on_the_results": {"notes": ["With a gap as narrow as this crystal's, r²SCAN+rVV10 can put the wrong valley lowest, as it does in Ge.", "Through its 6 Te, Ge shares edges with 12 Ge, and corners with 6 Ge (Ge–Te–Ge 169°).", "The strongest bonds, judged by their lengths, form a three-dimensional network, which would be layers without the Ge–Te bonds of 3.23 Å or more.", "The crystal lies 24 meV per atom above another structure of this formula, one from Alexandria in space group R-3m, whose strongest bonds, judged by their lengths, form layers. That structure has a formation energy of −0.069 eV per atom and 28.5 Å³ per atom, and is listed with 4 atoms in its primitive cell. On its own mesh of k-points, that structure's gap is zero in r²SCAN+rVV10.", "The relaxed crystal is itself among the listed phases, one from the Materials Project, and the Materials Project or the COD lists a sample in its space group.", "No moments survive from a start with parallel spins.", "The band gap is indirect, from a point near k = (0.17, 0, 0.76) to the zone-boundary point k = (0.5, 0, 0.5). The least direct gap lies at the zone-boundary point k = (0.5, 0, 0.5). Here k is in the reciprocal axes of the conventional cell."]}, "run_times": {"relaxation_and_ground_state": ["r²SCAN+rVV10 single point, 2 runs (2 atoms): 4 s (196 k-points, spin-polarised) and 5 s (6×6×6 k-mesh) on 4 vCPUs (Intel Xeon).", "r²SCAN+rVV10 relaxation, 2 runs (2 atoms): 7 s (7×7×7 k-mesh, 8 steps) and 7 s (9×9×9 k-mesh, 6 steps) on 4 vCPUs (Intel Xeon 6975P-C).", "r²SCAN+rVV10 single point with band energies, 3 runs (2 atoms, 432 k-points): from 7 s (bands at 11 k-points) to 11 s (bands at 249 k-points) on 4 vCPUs, summing to 26 s.", "r²SCAN+rVV10+SOC single point with band energies (2 atoms, 6×6×6 k-mesh, bands at 10 k-points): 8 s on 4 vCPUs (Intel Xeon Platinum 8259CL).", "Together these used 3.8 vCPU-minutes."]}}